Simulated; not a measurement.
{"formula": "LaCo5P3", "space_group": "Cmcm", "property": "surface energy and work function", "of": {"face": "(0 0 1)", "termination": "half a plane of LaP, with Co at 1.16 Å beneath it as cut"}, "method": {"name": "r²SCAN on a slab", "program": "dft"}, "notes": ["The cut leaves half of one plane on each side, and a face that ends in a whole plane can have very different values.", "The cut breaks 24.0 La–Co (3.18 to 3.40 Å), 14.4 Co–P (2.26 to 2.28 Å), 14.4 La–P (3.08 to 3.10 Å), 4.8 Co–Co (2.31 Å) and 4.8 La–La (3.62 Å) bonds per nm², for the two new faces together.", "The slab is bare and stoichiometric. A learned potential (PET-OMat) chose its cut and starting positions, from which r²SCAN relaxed it.", "The remaining notes are on the crystal's structure and ground state.", "r²SCAN can give a metal moments that are too large, or that the real one lacks, and can choose the wrong order."], "caution": "Some of these results are doubtful; see the notes after them.", "structure": {"cell": {"a": 3.623, "b": 11.489, "c": 11.32}, "sites": [["La", "4c", 0, 0.1638, 0.25], ["Co", "4a", 0, 0, 0], ["Co", "8f", 0, 0.1968, 0.5671], ["Co", "8f", 0, 0.45, 0.1479], ["P", "4c", 0, 0.8826, 0.25], ["P", "8f", 0, 0.3817, 0.535]], "relaxed_in": "r²SCAN", "starting_structure": "a calculated one from the Materials Project", "slab": {"atoms": 36, "thickness_A": 11.3, "surface_cell": {"a": 6.02, "b": 7.25, "gamma": 107.5}}}, "values": {"surface_energy_J_per_m2": null, "work_function_eV": null}, "ground_state": {"method": "r²SCAN", "program": "dft", "energy_above_hull_meV_per_atom": 0, "magnetic_order": "ferromagnetic"}, "notes_on_the_results": {"notes": ["Those differ slightly, which adds to the error of any difference between the runs, and can by itself fail a check.", "The slab, or the cell that it's set against, may not have kept the crystal's state of spins and orbitals. So its figures are unreliable, and none is given as a value.", "The remaining notes are on the crystal's structure and ground state.", "Learned potentials relaxed some other structures of this formula and put them higher, and DFT didn't calculate them, so one may still be lower."], "on_the_method": {"known_error": "None applies, since it gives no value."}}, "run_times": {"this_property": ["The learned potential PET-OMat, first guess at the structure, which DFT may not use (18 atoms): 8 s on 4 vCPUs (Intel Xeon).", "The learned potential PET-OMat, screening and relaxations of candidate slabs, 5 runs: from 8 s (at most 96 atoms) to 3.6 min (at most 96 atoms, 12 faces) on 16 vCPUs, summing to 6.5 min.", "r²SCAN relaxation in a fixed cell, 3 runs (spin-polarised, cell with vacuum): from 80 s (18 atoms, 60 k-points, 6 steps) to 14 min (108 atoms, 16 k-points, 13 steps) on 16 vCPUs (AMD EPYC), summing to 24 min.", "r²SCAN single point, 6 runs (spin-polarised): from 84 s (18 atoms, 135 k-points, cell with vacuum) to 4.5 min (72 atoms, 35 k-points, cell with vacuum) on 16 vCPUs (AMD EPYC), summing to 20 min.", "r²SCAN single point (18 atoms, 875 k-points, spin-polarised): 54 s on 16 vCPUs (AMD EPYC).", "r²SCAN single point (36 atoms, 432 k-points, spin-polarised): 10 s on one H100 GPU.", "r²SCAN relaxation in a fixed cell (36 atoms, 30 k-points, spin-polarised, cell with vacuum, 14 steps): 1.9 h on 16 vCPUs (AMD EPYC).", "Together these used 44 vCPU-hours and 10 s of an H100.", "These runs were for 4 cuts of its faces together."]}}